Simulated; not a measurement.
{"formula": "HfPt2Cu", "space_group": "Pmmn", "property": "relaxed structure and formation energy", "method": {"name": "r²SCAN", "program": "our DFT code", "known_error": "On alloys and other crystals with few anions or none in our tests, it missed measured formation enthalpies by 0.05 eV per atom and volumes by 1.5% on average. Its competing phases and elements may have used any of our builds. Put on one zero, their energies agreed within 0.13 meV per atom in nine of ten, but about one magnetic run in fifty ended in another state."}, "notes": ["A learned potential took the relaxation's first steps, and DFT finished it. No distortion of lower symmetry was looked for, except any that an order of spins or orbitals brings, so the crystal may be unstable against one.", "The values with spin–orbit coupling rest on a further run, with no atom moved. All the others leave it out. In our tests on six compounds, our DFT code and VASP differed by 0.01 eV per atom on average in the coupling's effect on the formation energy.", "The hull is built from a list of measured and predicted phases of these elements, in the same method. Most of those were relaxed by a learned potential and then loosely by DFT, which in a few left the potential's cell as it was.", "In our tests the cohesive energies of 22 transition metals missed by 0.4 eV per atom on average, and a compound carries its elements' errors in proportion.", "The states at the Fermi level are averaged over about 0.1 eV.", "The formation energy is relative to hcp Hf, fcc Pt and fcc Cu."], "values": {"formation_energy_eV_per_atom": -0.922, "energy_above_hull_meV_per_atom": 0, "cohesive_energy_eV_per_atom": 6.33, "band_gap_eV": 0.0, "states_at_fermi_level_per_eV_per_atom": 0.37, "unenhanced_sommerfeld_coefficient_mJ_per_K2_per_mol_of_atoms": 0.86, "density_g_per_cm3": 16.94, "volume_Å3_per_atom": 15.49, "magnetic_order": "none", "formation_energy_with_spin_orbit_eV_per_atom": -0.904, "band_gap_with_spin_orbit_eV": 0.0, "states_at_fermi_level_with_spin_orbit_per_eV_per_atom": 0.38, "dimensions_of_bonding": 3, "is_polar": false, "nearest_neighbours_Å": {"Hf–Pt": 2.73, "Pt–Cu": 2.75}, "neighbours": {"Hf": "8 Pt (2 at 2.73, 4 at 2.79 and 2 at 2.87 Å) and 4 Cu (2 at 2.79 and 2 at 2.85 Å) [anticuboctahedron]", "Pt": "4 Hf (1 at 2.73, 2 at 2.79 and 1 at 2.87 Å), 4 Cu (2 at 2.75, 1 at 2.76 and 1 at 2.84 Å) and 4 Pt (1 at 2.78, 1 at 2.80 and 2 at 2.88 Å) [anticuboctahedron]", "Cu": "8 Pt (4 at 2.75, 2 at 2.76 and 2 at 2.84 Å) and 4 Hf (2 at 2.79 and 2 at 2.85 Å) [anticuboctahedron]"}, "shortest_distances_of_other_pairs_Å": {"Hf–Hf": 3.94}, "lowest_mixture_of_other_formulas": [{"formula": "HfPt3", "space_group": "P6_3/mmc", "share_of_atoms": 0.432, "formation_energy_eV_per_atom": -1.15, "structure_is_from": "the Materials Project"}, {"formula": "HfPtCu4", "space_group": "F-43m", "share_of_atoms": 0.375, "formation_energy_eV_per_atom": -0.426, "structure_is_from": "Alexandria"}, {"formula": "Hf7Pt10", "space_group": "Cmce", "share_of_atoms": 0.193, "formation_energy_eV_per_atom": -1.201, "structure_is_by_analogy": true}], "energy_above_that_mixture_meV_per_atom": -33}, "structure": {"origin_choice": 2, "cell": {"a": 4.577, "b": 5.578, "c": 4.854}, "sites": [["Hf", "2a", 0.25, 0.25, 0.1625], ["Pt", "4e", 0.25, 0.0006, 0.6795], ["Cu", "2b", 0.25, 0.75, 0.1888]], "relaxed_in": "r²SCAN", "before_relaxation": {"source": "a calculated one from the Alexandria database", "space_group": "Pmmn", "origin_choice": 2, "cell": {"a": 4.604, "b": 5.624, "c": 4.895}, "sites": [["Hf", "2a", 0.25, 0.25, 0.1624], ["Pt", "4e", 0.25, 0.0008, 0.6798], ["Cu", "2b", 0.25, 0.75, 0.1869]]}}, "notes_on_the_results": {"notes": ["Another structure of this formula, one from OQMD in space group I4/mmm, lies 1 meV per atom below the crystal, which counts as a tie, and has nearly the same volume.", "The relaxed crystal is itself among the listed phases, one from Alexandria.", "No lower state came from starting with parallel or opposed spins."]}, "run_times": {"relaxation_and_ground_state": ["The learned potential PET-MAD, first guess at the structure, which DFT may not use (8 atoms): 9 s on 4 vCPUs (AMD EPYC).", "Our DFT code, r²SCAN single point, 10 runs: from 8 s (8 atoms, 72 k-points, spin-polarised) to 58 s (16 atoms, 128 k-points, spin-polarised, light settings) on 4 vCPUs, summing to 5.1 min.", "Our DFT code, r²SCAN single point (16 atoms, 128 k-points, spin-polarised, light settings): 16 s on 16 vCPUs (Intel Xeon 6975P-C).", "Our DFT code, r²SCAN relaxation (8 atoms, 300 k-points, 5 steps): 13 s on 4 vCPUs (AMD EPYC 9R45).", "Our DFT code, r²SCAN single point with band energies (8 atoms, 360 k-points, bands at 308 k-points): 29 s on 4 vCPUs (Intel Xeon 6975P-C).", "Our DFT code, r²SCAN single point with density of states (8 atoms, 192 k-points, 1,536-point k-mesh for the density of states): 49 s on 4 vCPUs (Intel Xeon Platinum 8124M).", "Our DFT code, r²SCAN+SOC single point with density of states (8 atoms, 192 k-points, 1,536-point k-mesh for the density of states): 4 s on one H100 GPU.", "Together these used 31 vCPU-minutes and 4 s of an H100."]}}